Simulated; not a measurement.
{"formula": "YPtAl", "space_group": "Pnma", "property": "optical response and colour of a metal", "method": {"name": "r²SCAN", "program": "dft", "known_error": "In our tests on 21 metals, its reflectance near 633 nm missed the measured one by 4 percentage points in the median, but by 19 to 28 in copper, TiN and AuAl₂, and in an earlier test by 38 in VN."}, "notes": ["The spectrum is that of independent particles, without local fields or spin–orbit coupling. The free electrons' damping isn't calculated, but taken as 0.1 eV. The transitions between bands are smeared by 0.1 eV, and their lifetimes, which would smooth peaks and dips, are left out.", "A reflectance is a flat surface's at normal incidence, and the colour is that of its mirror reflection in daylight. They and ε are means over polarisations. The film is free-standing and has that mean ε, and the sunlight is AM1.5G. The sphere is far smaller than the wavelength, and a value for a range is a mean over photon energy.", "The lowest plasmon is taken as the first energy at which ε₁ rises through zero with an ε₂ under 2, or under 5 if that zero is sharp. The strongest peak of energy loss can lie far higher. Over 8 eV ε₁ often grazes zero, so the plasmon can be many eV wide, and another zero could have counted. Its energy hasn't been tested against measurement."], "caution": "The crystal's structure or ground state is in some doubt; see the notes after the results.", "values": {"unscreened_plasma_energy_of_free_electrons_eV": 3.57, "least_unscreened_plasma_energy_over_polarisations_eV": 2.86, "polarisation_of_plasmon_and_onset": "along b", "lowest_plasmon_eV": 15.09, "interband_onset_eV": null, "reflectance_percent": {"450 nm": 49, "550 nm": 49, "633 nm": 54, "650 nm": 56}, "permittivity_at_633_nm": {"ε1": -2.5, "ε2": 14}, "interband_ε2": {"0.5 eV": 48, "0.75 eV": 45, "1 eV": 45, "1.25 eV": 30, "1.5 eV": 21, "2 eV": 13, "3 eV": 10, "5 eV": 7.2}, "plasmonic_quality_−ε1/ε2_at_633_nm": 0.18, "colour_CIELAB": {"L*": 76, "a*": 3, "b*": 1, "C*": 3}, "sunlight_absorbed_by_an_opaque_piece_percent": 42, "daylight_through_a_10_nm_film_percent": 31, "width_of_hyperbolic_range_eV": 0.0, "absorption_of_a_small_sphere_in_water_um2_per_um3": {"400 to 700 nm": 20, "700 to 1350 nm": 5.5}, "mean_interband_ε2_from_800_to_2500_nm": 38}, "structure": {"cell": {"a": 6.909, "b": 4.424, "c": 7.695}, "sites": [["Y", "4c", 0.027, 0.25, 0.1827], ["Pt", "4c", 0.2755, 0.25, 0.8852], ["Al", "4c", 0.1463, 0.25, 0.5652]], "relaxed_in": "r²SCAN", "starting_structure": "a calculated one from the Materials Project"}, "ground_state": {"method": "r²SCAN", "program": "dft", "energy_above_hull_meV_per_atom": 0, "magnetic_order": "none"}, "notes_on_the_results": {"notes": ["The free electrons' plasma energy is 3.57 eV (3.9 along a, 3.9 along b and 2.9 along c). The plasmon is given for light polarised along b, where the crystal conducts best. That polarisation's ε₁ first rises through zero at 2.26 eV, but with an ε₂ of 8.4 that is too damped to count as a plasmon. The lowest zero that is sharp, or has little loss, is the plasmon at 15.09 eV.", "Up to 8 eV, the mean ε₂ of the transitions between bands has a local peak of 9.9 at 3.9 eV. For light polarised along b, the ε₂ of the transitions between bands is already over 1 at 0.3 eV, the lowest energy that is looked at, so no onset is given. A clear window, in which it stays under 1 just above the plasmon, is looked for only where the plasmon lies under 5 eV.", "At 633 nm, by axis, ε is −6.9 + 13i along a, −5.5 + 11i along b and 4.7 + 17i along c. Depending on the polarisation, it reflects 60% along a, 57% along b and 47% along c, a contrast of 13 points.", "The absorption of a small sphere of it in water has no strong, clear peak between 0.5 and 5 eV, but rises to 56 μm² per μm³ by 5 eV. The sphere's plasmon needs ε₁ near −3.5 and a small ε₂.", "From 1.48 eV to 5.42 eV, ε₁ is negative for one polarisation and positive for another, and that is the widest of several such stretches. But to count as hyperbolic it has to be larger in size than ε₂ in both, and no such range is 0.05 eV wide. Within that stretch it comes nearest at 2.08 eV, where ε is −5.6 + 13i along a, −3.3 + 8.9i along b and 7.7 + 17i along c.", "The remaining notes are on the crystal's structure and ground state.", "Learned potentials relaxed some other structures of this formula and put them higher, and DFT didn't calculate them, so one may still be lower."]}, "run_times": {"this_property": ["r²SCAN single point with independent-particle optics (12 atoms, 240 k-points, 108 empty bands): 55 min on 4 vCPUs (AMD EPYC)."]}}